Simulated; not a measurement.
{"formula": "Tl2Zn(H2P2O7)2·2H2O", "space_group": "P-1", "property": "electronic permittivity and Born charges", "method": {"name": "HSE06 perturbation theory, with the ions held, on the structure from r²SCAN", "program": "dft", "known_error": "In our tests of HSE06 on 19 crystals without moments, the electronic permittivity was typically 2% from the measured one, and at worst 35% too low, but no tested crystal was molecular or hydrogen-bonded."}, "notes": ["The indices and the reflectance, at normal incidence, hold well below the gap and above the vibrations, and the polarisability is by Clausius and Mossotti's relation. A single permittivity is a mean over directions, and the single index and the reflectance follow from the mean electronic permittivity. The principal indices are listed lowest first, and the birefringence is their spread.", "Tensors have x along a and y in the plane of a and b, and a Born tensor is that of the atom at its site's listed position, with a row for each direction of the field. An element's sites are numbered in the structure's order.", "The structure's stability wasn't tested in HSE06.", "The values leave out spin–orbit coupling.", "The remaining notes are on the crystal's structure and ground state.", "The gap in r²SCAN is typically 20 to 30% too narrow, by our tests.", "With spin–orbit coupling a gap in r²SCAN is usually too narrow, so it needn't be nearer the real one than the gap without."], "structure": {"cell": {"a": 6.94, "b": 7.408, "c": 7.652, "alpha": 81.05, "beta": 72.29, "gamma": 85.02}, "sites": [["Tl", "2i", 0.3945, 0.7758, 0.1995], ["Zn", "1a", 0, 0, 0], ["H", "2i", 0.1223, 0.1839, 0.6484], ["H", "2i", 0.1108, 0.3203, 0.7909], ["H", "2i", 0.2369, 0.4587, 0.0387], ["H", "2i", 0.4375, 0.2331, 0.4189], ["P", "2i", 0.163, 0.2288, 0.2602], ["P", "2i", 0.2521, 0.6944, 0.7456], ["O", "2i", 0.0497, 0.2122, 0.7735], ["O", "2i", 0.0755, 0.7376, 0.6457], ["O", "2i", 0.1937, 0.1078, 0.1118], ["O", "2i", 0.247, 0.1558, 0.4175], ["O", "2i", 0.2506, 0.4206, 0.1697], ["O", "2i", 0.2276, 0.5007, 0.8441], ["O", "2i", 0.2466, 0.8384, 0.8656], ["O", "2i", 0.4398, 0.7072, 0.5704]], "relaxed_in": "r²SCAN", "starting_structure": "a calculated one from the Materials Project"}, "values": {"electronic_permittivity": 2.58, "refractive_index": 1.61, "principal_refractive_indices": [1.59, 1.603, 1.623], "birefringence": 0.034, "reflectance_below_the_gap": 0.054, "electronic_polarisability_Å3_per_formula_unit": 30.4, "electronic_permittivity_tensor": [[2.6, -0.01, 0.05], [-0.01, 2.56, 0.01], [0.05, 0.01, 2.56]], "born_charges_e": [{"site": "Tl", "mean": 1.67, "tensor": [[1.71, -0.2, 0.16], [-0.21, 1.71, -0.03], [0.18, -0.06, 1.6]]}, {"site": "Zn", "mean": 2.36, "tensor": [[2.34, 0.01, 0.2], [-0.07, 2.52, 0.23], [0.15, 0.13, 2.21]]}, {"site": "H1", "mean": 0.65, "tensor": [[0.35, -0.04, -0.02], [-0.04, 0.36, 0.17], [-0.11, 0.29, 1.25]]}, {"site": "H2", "mean": 0.61, "tensor": [[0.59, 0.35, 0.13], [0.37, 0.93, 0.19], [0.09, 0.11, 0.31]]}, {"site": "H3", "mean": 0.83, "tensor": [[0.44, -0.09, 0.32], [-0.23, 0.48, -0.6], [0.41, -0.19, 1.59]]}, {"site": "H4", "mean": 0.92, "tensor": [[1.96, 0.68, 0.06], [0.4, 0.48, 0.03], [0.06, 0.01, 0.32]]}, {"site": "P1", "mean": 3.45, "tensor": [[3.69, -0.23, -0.13], [0.05, 3.42, 0.22], [0.19, -0.21, 3.25]]}, {"site": "P2", "mean": 3.5, "tensor": [[3.5, -0.19, 0.11], [0.01, 3.65, -0.24], [-0.29, 0.08, 3.35]]}, {"site": "O1", "mean": -1.21, "tensor": [[-1.12, -0.15, -0.1], [-0.14, -1.19, -0.04], [0.01, -0.08, -1.32]]}, {"site": "O2", "mean": -1.76, "tensor": [[-3.02, 0.47, -0.02], [0.41, -1.02, -0.02], [-0.04, -0.03, -1.25]]}, {"site": "O3", "mean": -1.7, "tensor": [[-1.51, 0.01, -0.09], [-0.08, -2.05, -0.55], [-0.19, -0.36, -1.53]]}, {"site": "O4", "mean": -1.68, "tensor": [[-2.0, -0.11, -0.51], [-0.05, -1.11, -0.01], [-0.43, 0.03, -1.92]]}, {"site": "O5", "mean": -1.54, "tensor": [[-1.08, -0.31, 0.01], [-0.25, -1.9, 0.68], [-0.08, 0.54, -1.66]]}, {"site": "O6", "mean": -1.71, "tensor": [[-1.26, 0.13, -0.24], [0, -2.24, 0.61], [-0.11, 0.42, -1.65]]}, {"site": "O7", "mean": -1.61, "tensor": [[-1.36, -0.02, -0.18], [-0.01, -1.87, -0.55], [-0.14, -0.62, -1.61]]}, {"site": "O8", "mean": -1.59, "tensor": [[-2.04, -0.31, 0.42], [-0.2, -0.89, 0.03], [0.37, 0, -1.84]]}]}, "ground_state": {"method": "r²SCAN", "program": "dft", "energy_above_hull_meV_per_atom": 0, "magnetic_order": "none"}, "run_times": {"this_property": ["HSE06 single point (31 atoms, 8 k-points): 10 s on 16 vCPUs (AMD EPYC).", "HSE06 DFPT permittivity and Born charges with their ground state (31 atoms, 8 k-points, further k-points of its own for the field's response): 1.9 min on 16 vCPUs (Intel Xeon).", "Together these used 32 vCPU-minutes."]}}